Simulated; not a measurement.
{"title": "Dissociative adsorption, on bare rutile TiO₂(110): MeOH dissociates at a bond to H", "sort": "dissociative adsorption", "process": "Steps of this sort occur in chemical vapour and atomic layer deposition. These molecules and this surface are one of many combinations that were calculated for comparison, and need not be a working process.", "equation": "MeOH → OMe* + H*", "notation": "A star marks what is bound to the surface.", "surface": "bare rutile TiO₂(110)", "molecules": ["MeOH, methanol"], "series": [{"series": "on several surfaces: MeOH dissociates at a bond to H", "what_changes": "the surface", "here": "bare rutile TiO₂(110)"}, {"series": "on bare rutile TiO₂(110): HY dissociates at a bond to H", "what_changes": "the molecule HY", "here": "MeOH"}], "method": {"slab": "The slab was cut from the bulk crystal, with 3 trilayers, of which the lowest is held. Its back has split water, which stands in for the crystal below. The cell has r²SCAN+rVV10's own lattice constants. Binding on this face swings with the number of layers. On the bare slab, split water is bound about 0.1 eV (8%) more strongly than the mean for six and seven layers, and NH₃ within 2% of it. The slab's highest filled level lies in its lower half, about 0.3 eV inside the upper half's gap. For this record DFT relaxed all but the 54 held atoms of the slab's 126 (Ti₃₆H₁₂O₇₈), in a periodic cell of 10.97 by 10.97 Å at 72° (1.15 nm²) that is 25 Å high.", "dft": "Plane-wave PAW DFT in our DFT code, with a cutoff of 540 eV (around which the plane waves fade out), a 2×2 mesh of k-points shifted from Γ by 0.5 and 0.5 of a step, Gaussian smearing of 0.01 eV and a dipole correction. Each gas is one molecule in a box, at the same cutoff. Structures were converged on r²SCAN+rVV10's own forces, to 0.03 eV/Å unless a doubt says otherwise, by our optimiser, in which a learned potential only chooses the next point. Each energy is then a single point with a search for lower electronic states, magnetic ones included. The values in HSE06-D3(BJ), rev-vdW-DF2, RPBE and ωB97M-V are such single points on r²SCAN+rVV10's structures, and not those methods' own minima or saddles. RPBE has no dispersion term, so can put a state that dispersion binds, as it does a large adsorbed molecule, far too high.", "search": "Paths were searched with the potential PET-MAD (PET-MAD-S 1.6, learned from r²SCAN without spin), with D3(BJ) added. From 2 choices of reacting atoms it relaxed 192 poses with the bonds half made, tried to climb from 22 of them to saddles, and drove the bonds from 20 other starts, and found 42 paths, repeats included. The choices were of these sorts: with the molecule's H brought to an O atom bonded to two Ti, and its O to a Ti atom bonded to five O; with the molecule's H brought to an O atom bonded to three Ti, and its O to a Ti atom bonded to five O, across the bond between those. A second learned potential made 130 further searches for saddles and relaxed 200 poses of the adsorbed gas. The path that is given began as the second potential's proposal. 4 of the lowest paths were then tried in DFT. The record gives one that runs downhill from the gas if there is one, and otherwise the lowest, preferring those without side reactions. Each saddle has a negative curvature in DFT, and was followed down on both sides. A lower path, or another reaction altogether, may exist. Any barrier between the gas and the path's start wasn't searched for in DFT.", "zero_point_terms": "They are harmonic, from the vibrations of 15 atoms at and around the reacting bonds, with all the others held. Each is for r²SCAN+rVV10's own states, and needn't suit a method whose value is between others.", "warnings": "The optimiser's points go through the program's interface for dynamics, which can warn of a trajectory's energy whenever the search jumps to an unrelated structure. A real change of electronic state at a given structure shows against its single point, and is then listed as a doubt."}, "known_errors": ["This sort of step missed our check against measurements. Against 2 measured activation energies of water's and methanol's sticking on Si(001), with zero-point terms added, r²SCAN+rVV10 was off by 0.45 eV on average (123% of their mean size), and too low in each. On the same structures the error was 0.27 eV (74%) in HSE06-D3(BJ), 0.33 eV (92%) in rev-vdW-DF2, 0.15 eV (40%) in RPBE. An apparent activation energy of sticking is only a rough measure of the saddle's energy from the gas. No precursor was checked.", "In 97 random steps of this kind, searched with one potential, a second search with twice the tries found a path more than 0.1 eV lower, or one with no barrier, in 16, where barriers averaged 0.9 eV. Three slower ones hadn't ended, and neither search can find a mechanism that wasn't among its routes.", "On our structures, mostly of non-metals, VASP's single points repeated 133 of r²SCAN+rVV10's barriers to 0.008 eV on average (1% of their mean size), and 159 reaction energies to 0.012 eV (1%). A finer k-mesh moved such values by under 0.01 eV on average (under 1%), and by 0.17 eV at most.", "Energies are electronic ones, extrapolated to no smearing, with no zero-point, thermal or entropy terms and no spin–orbit coupling. They hold for this slab and coverage, and the slab's size wasn't varied for this case."], "reacting_bonds": {"site_and_mechanism": "with the molecule's H brought to an O atom bonded to two Ti, and its O to a Ti atom bonded to five O", "bonds_to_form": ["H132–O121", "O128–Ti100"], "bonds_to_break": ["H132–O128"]}, "outcome": "One saddle was found on the path.", "values": [{"quantity": "barrier", "definition": "The energy of the saddle less that of the path's start.", "eV": {"r²SCAN+rVV10": 0.18, "HSE06-D3(BJ)": 0.21, "rev-vdW-DF2": 0.17, "RPBE": 0.27, "ωB97M-V": 0.3}, "agreement": "The slab's 4 methods with dispersion span 0.13 eV, or 72% of r²SCAN+rVV10's value.", "zero_point_term_to_add_eV": {"r²SCAN+rVV10": -0.14}}, {"quantity": "saddle's energy from the gas", "definition": "The energy of the saddle less that of the reactants apart. It's negative where the saddle lies below the gas's level.", "eV": {"r²SCAN+rVV10": -1.2, "HSE06-D3(BJ)": -1.12, "rev-vdW-DF2": -1.04, "RPBE": -0.14, "ωB97M-V": -1.07}, "agreement": "The slab's 4 methods with dispersion agree on the sign, and span 0.16 eV, or 13% of r²SCAN+rVV10's value. RPBE, without dispersion, has the same sign as r²SCAN+rVV10.", "zero_point_term_to_add_eV": {"r²SCAN+rVV10": -0.06}}, {"quantity": "reverse barrier", "definition": "The energy of the saddle less that of the path's end.", "eV": {"r²SCAN+rVV10": 0.35, "HSE06-D3(BJ)": 0.41, "rev-vdW-DF2": 0.31, "RPBE": 0.44, "ωB97M-V": 0.53}, "agreement": "The slab's 4 methods with dispersion span 0.22 eV, or 63% of r²SCAN+rVV10's value.", "zero_point_term_to_add_eV": {"r²SCAN+rVV10": -0.09}}, {"quantity": "adsorption energy", "definition": "The energy of the path's start less that of the reactants apart. It's negative where the gas binds, before it reacts. Only places near the reacting sites were searched.", "eV": {"r²SCAN+rVV10": -1.38, "HSE06-D3(BJ)": -1.32, "rev-vdW-DF2": -1.21, "RPBE": -0.41, "ωB97M-V": -1.37}, "agreement": "The slab's 4 methods with dispersion agree on the sign, and span 0.17 eV, or 12% of r²SCAN+rVV10's value. RPBE, without dispersion, has the same sign as r²SCAN+rVV10.", "zero_point_term_to_add_eV": {"r²SCAN+rVV10": 0.08}}, {"quantity": "reaction energy", "definition": "The energy of the path's end less that of the reactants apart. It's negative where the step releases energy. The product is the minimum in which this path ends, and may not be the lowest.", "eV": {"r²SCAN+rVV10": -1.55, "HSE06-D3(BJ)": -1.53, "rev-vdW-DF2": -1.35, "RPBE": -0.57, "ωB97M-V": -1.59}, "agreement": "The slab's 4 methods with dispersion agree on the sign, and span 0.24 eV, or 15% of r²SCAN+rVV10's value. RPBE, without dispersion, has the same sign as r²SCAN+rVV10.", "zero_point_term_to_add_eV": {"r²SCAN+rVV10": 0.03}}], "rate_constants": {"about": "log₁₀ of rates in s⁻¹ over one saddle at one site, by harmonic transition-state theory. Each takes its method's energies, and r²SCAN+rVV10's quantum vibrations of the atoms that the zero-point terms cover, with those under 50 cm⁻¹ raised to that. The spread is that of the methods with dispersion. It isn't the whole error, since tunnelling, other paths, anharmonic motion and the other atoms' entropy are left out. None is given where a barrier is too low for the theory, or from a molecule that the method binds by under 3kT. They haven't been checked against measurements, and aren't rates of growth or etching.", "tables": [{"of": "From the path's start over the saddle. The molecule can desorb instead, so this doesn't rank gases by how readily they react.", "rates": [{"celsius": 100, "log10_per_second": {"r²SCAN+rVV10": 11.9, "HSE06-D3(BJ)": 11.5, "rev-vdW-DF2": 12.0, "RPBE": 10.7, "ωB97M-V": 10.3}, "spread_in_decades": 1.7}, {"celsius": 200, "log10_per_second": {"r²SCAN+rVV10": 12.0, "HSE06-D3(BJ)": 11.7, "rev-vdW-DF2": null, "RPBE": 11.1, "ωB97M-V": 10.8}}, {"celsius": 300, "log10_per_second": {"r²SCAN+rVV10": 12.1, "HSE06-D3(BJ)": 11.9, "rev-vdW-DF2": null, "RPBE": 11.4, "ωB97M-V": 11.1}}, {"celsius": 400, "log10_per_second": {"r²SCAN+rVV10": 12.2, "HSE06-D3(BJ)": 12.0, "rev-vdW-DF2": null, "RPBE": 11.5, "ωB97M-V": 11.3}}]}, {"of": "Backwards from the path's end over the saddle.", "rates": [{"celsius": 100, "log10_per_second": {"r²SCAN+rVV10": 8.6, "HSE06-D3(BJ)": 7.7, "rev-vdW-DF2": 9.1, "RPBE": 7.4, "ωB97M-V": 6.2}, "spread_in_decades": 2.9}, {"celsius": 200, "log10_per_second": {"r²SCAN+rVV10": 9.3, "HSE06-D3(BJ)": 8.6, "rev-vdW-DF2": 9.7, "RPBE": 8.4, "ωB97M-V": 7.4}, "spread_in_decades": 2.3}, {"celsius": 300, "log10_per_second": {"r²SCAN+rVV10": 9.8, "HSE06-D3(BJ)": 9.2, "rev-vdW-DF2": 10.1, "RPBE": 9.0, "ωB97M-V": 8.2}, "spread_in_decades": 1.9}, {"celsius": 400, "log10_per_second": {"r²SCAN+rVV10": 10.1, "HSE06-D3(BJ)": 9.6, "rev-vdW-DF2": 10.4, "RPBE": 9.5, "ωB97M-V": 8.8}, "spread_in_decades": 1.6}]}]}, "notes": ["A separate search over sites and conformers found no product of this equation alone that lies more than 0.05 eV below this path's."], "states": {"about": "All of these are r²SCAN+rVV10's, unless a key names another method. An atom's number is its place in the cell, and a bonded neighbour is any atom within about 1.3 times the sum of the covalent radii, which at a saddle can be a mere contact. Energies count from the surface before the step, with any arriving gas far away. An imaginary wavenumber is from DFT's curvature along a direction that the optimiser's model gave, so its size is a lower limit. Stiff vibrations are the harmonic ones above 1300 cm⁻¹, of the atoms around the reacting bonds alone. A slab's gap and edges are those of the whole thin slab at its k-points, surface states and underside included, so they aren't the material's own. Those points omit Γ, so they can overstate even the slab's gap, and serve only to compare states. Where a molecule has no bound empty level, its LUMO is a state of its box. The dipole is the whole cell's, and is positive where its positive end is on top.", "in_order": [{"state": "the surface before the step", "is": "a minimum", "bonded_neighbours_Å": {"Ti100": "O88 1.80, O112 1.94, O115 1.94, O111 1.94, O120 1.94", "O121": "Ti108 1.82, Ti103 1.82"}, "bader_charges_e": {"Ti100": 2.33, "O121": -1.04}, "gap_eV": {"r²SCAN+rVV10": 2.38, "HSE06-D3(BJ)": 3.51}, "band_edges_from_the_vacuum_eV": {"r²SCAN+rVV10": {"highest_filled": -7.6, "lowest_empty": -5.22}, "HSE06-D3(BJ)": {"highest_filled": -8.33, "lowest_empty": -4.82}}, "dipole_e_Å": -0.52}, {"state": "the arriving gas", "is": "a molecule of CH₄O", "lengths_Å": {"H132–O128": 0.96}, "stiff_vibrations_per_cm": [1376, 1474, 1495, 1508, 2990, 3036, 3114, 3831], "bonded_neighbours_Å": {"O128": "H132 0.96, C127 1.42", "H132": "O128 0.96"}, "bader_charges_e": {"O128": -1.11, "H132": 0.56}, "homo_lumo_gap_eV": {"r²SCAN+rVV10": 6.43, "HSE06-D3(BJ)": 7.07}}, {"state": "the path's start", "is": "a minimum", "energy_eV": -1.38, "lengths_Å": {"H132–O121": 1.81, "O128–Ti100": 2.16, "H132–O128": 0.99}, "stiff_vibrations_per_cm": [1443, 1464, 1485, 1510, 3004, 3096, 3154, 3299], "bonded_neighbours_Å": {"Ti100": "O88 1.90, O111 1.93, O112 1.93, O120 1.96, O115 1.99, O128 2.16", "O121": "Ti103 1.85, Ti108 1.86", "O128": "H132 0.99, C127 1.44, Ti100 2.16", "H132": "O128 0.99"}, "bader_charges_e": {"Ti100": 2.37, "O121": -1.11, "O128": -1.17, "H132": 0.63, "sum over the atoms from the gas": 0.07}, "gap_eV": {"r²SCAN+rVV10": 2.39, "HSE06-D3(BJ)": 3.52}, "dipole_e_Å": -0.15}, {"state": "the saddle", "is": "a saddle", "energy_eV": -1.2, "lengths_Å": {"H132–O121": 1.22, "O128–Ti100": 1.99, "H132–O128": 1.22}, "angles_deg": {"O128–H132–O121": 167, "H132–O128–Ti100": 99}, "imaginary_wavenumber_per_cm": 839, "stiff_vibrations_per_cm": [1470, 1482, 1492, 1529, 2984, 3070, 3115], "bonded_neighbours_Å": {"Ti100": "O112 1.94, O111 1.94, O120 1.96, O128 1.99, O115 2.00, O88 2.01", "O121": "H132 1.22, Ti108 1.93, Ti103 1.93", "O128": "H132 1.22, C127 1.43, Ti100 1.99", "H132": "O121 1.22, O128 1.22"}, "bader_charges_e": {"Ti100": 2.37, "O121": -1.19, "O128": -1.15, "H132": 0.63, "sum over the atoms from the gas": 0.08}, "gap_eV": {"r²SCAN+rVV10": 2.41, "HSE06-D3(BJ)": 3.55}, "dipole_e_Å": -0.24}, {"state": "the path's end", "is": "a minimum", "energy_eV": -1.55, "lengths_Å": {"H132–O121": 0.97, "O128–Ti100": 1.8, "H132–O128": 2.35}, "stiff_vibrations_per_cm": [1458, 1478, 1487, 2963, 3049, 3086, 3753], "bonded_neighbours_Å": {"Ti100": "O128 1.80, O120 1.96, O111 1.97, O112 1.98, O115 1.98, O88 2.23", "O121": "H132 0.97, Ti108 2.02, Ti103 2.02", "O128": "C127 1.41, Ti100 1.80", "H132": "O121 0.97"}, "bader_charges_e": {"Ti100": 2.35, "O121": -1.23, "O128": -1.09, "H132": 0.61, "sum over the atoms from the gas": 0.14}, "gap_eV": {"r²SCAN+rVV10": 2.42, "HSE06-D3(BJ)": 3.58}, "dipole_e_Å": -0.18, "other_bonds_since_the_reactants": "O88–Ti100 lengthened by over a fifth"}]}, "structures": {"about": "Positions in Å of the reacting groups and the atoms that hold them, with the vacuum along +z. The slab is periodic in its plane, so two bonded atoms may be printed a cell apart. The minima and saddles are r²SCAN+rVV10's.", "the path's start": "O88 7.16 5.23 12.87; Ti100 7.16 5.21 14.76; Ti103 10.29 3.47 14.98; Ti108 7.88 1.70 14.98; O111 5.24 5.31 14.95; O112 7.65 7.06 14.98; O115 9.14 5.10 14.81; O120 6.67 3.31 14.85; O121 9.00 2.70 16.07; C127 8.10 5.75 17.75; O128 7.44 4.82 16.86; H129 7.55 6.69 17.69; H130 8.07 5.36 18.76; H131 9.14 5.89 17.44; H132 7.96 3.98 16.83", "the saddle": "O88 7.16 5.22 12.86; Ti100 7.18 5.16 14.87; Ti103 10.33 3.48 14.93; Ti108 7.86 1.67 14.94; O111 5.25 5.30 14.97; O112 7.66 7.04 15.01; O115 9.18 5.10 14.74; O120 6.66 3.28 14.78; O121 8.94 2.78 16.07; C127 8.24 5.51 17.69; O128 7.57 4.66 16.75; H129 7.72 6.47 17.74; H130 8.22 5.03 18.67; H131 9.28 5.65 17.40; H132 8.26 3.67 16.54", "the path's end": "O88 7.16 5.22 12.85; Ti100 7.17 5.19 15.08; Ti103 10.37 3.54 14.88; Ti108 7.79 1.64 14.89; O111 5.21 5.31 14.94; O112 7.66 7.10 14.94; O115 9.14 5.11 14.87; O120 6.67 3.30 14.90; O121 9.03 2.65 16.11; C127 8.05 5.99 17.76; O128 7.34 5.17 16.87; H129 7.71 7.03 17.68; H130 7.89 5.64 18.78; H131 9.13 5.94 17.55; H132 8.61 3.20 16.79"}, "run_times": ["search for the step's paths with the learned potential PET-MAD and D3(BJ) (132 atoms): 1,997 s on 16 vCPUs (AMD EPYC).", "first guesses at the step's saddles with the learned potential PET-MAD and D3(BJ) (132 atoms): 268 s on 16 vCPUs (AMD EPYC).", "searches for saddles and their ends with a learned potential, and not DFT, 3 runs (132 atoms): 9 to 44 s each on one shared H100.", "turning groups about their bonds, with no energies: 3 s on 4 vCPUs (AMD EPYC).", "relaxations with a learned potential, and not DFT, 2 runs (132 atoms): 22 to 26 s each on one shared H100.", "checks of the proposed structures with the learned potential PET-MAD and D3(BJ), 2 runs (132 atoms): 31 to 312 s each on 8 vCPUs (AMD EPYC).", "r²SCAN+rVV10 relaxation in our DFT code, with the learned potential PET-MAD choosing the steps, 6 runs (126 to 132 atoms): 88 to 380 s each on 16 vCPUs (AMD EPYC, Intel Xeon).", "r²SCAN+rVV10 single point in our DFT code, with a search for lower electronic states, 9 runs (126 to 132 atoms): 203 to 430 s each on 16 vCPUs (AMD EPYC, Intel Xeon).", "r²SCAN+rVV10 relaxation of a molecule in our DFT code, with the learned potential PET-MAD choosing the steps (6 atoms): 16 s on 8 vCPUs (AMD EPYC).", "r²SCAN+rVV10 single point of a molecule in our DFT code, with a search for lower electronic states (6 atoms): 18 s on 8 vCPUs (AMD EPYC).", "r²SCAN+rVV10 search for saddles and their ends in our DFT code, with the learned potential PET-MAD choosing the steps (132 atoms): 1,035 s on 16 vCPUs (AMD EPYC).", "search for the lowest product with the learned potential PET-MAD and D3(BJ) (132 atoms): 788 s on 16 vCPUs (AMD EPYC).", "rev-vdW-DF2 single point of a molecule in our DFT code, with a search for lower electronic states (6 atoms): 13 s on 8 vCPUs (AMD EPYC).", "RPBE single point of a molecule in our DFT code, with a search for lower electronic states (6 atoms): 7 s on 8 vCPUs (AMD EPYC).", "HSE06-D3(BJ) single point of a molecule in our DFT code, with a search for lower electronic states (6 atoms): 14 s on 8 vCPUs (AMD EPYC).", "ωB97M-V single point of a molecule in our DFT code, with a search for lower electronic states (6 atoms): 165 s on 8 vCPUs (Intel Xeon).", "rev-vdW-DF2 single point in our DFT code, with a search for lower electronic states (126 atoms): 138 s on 16 vCPUs (Intel Xeon).", "RPBE single point in our DFT code, with a search for lower electronic states (126 atoms): 111 s on 16 vCPUs (Intel Xeon).", "HSE06-D3(BJ) single point in our DFT code, with a search for lower electronic states (126 atoms): 31 s on one H100.", "ωB97M-V single point in our DFT code, with a search for lower electronic states (126 atoms): 69 s on one H100.", "rev-vdW-DF2 single points on 3 structures in our DFT code, with a search for lower electronic states (132 atoms): 701 s on 16 vCPUs (Intel Xeon Platinum 8488C).", "RPBE single points on 3 structures in our DFT code, with a search for lower electronic states (132 atoms): 949 s on 16 vCPUs (Intel Xeon).", "HSE06-D3(BJ) single points on 3 structures in our DFT code, with a search for lower electronic states (132 atoms): 112 s on one H100.", "ωB97M-V single points on 3 structures in our DFT code, with a search for lower electronic states (132 atoms): 236 s on one H100.", "r²SCAN+rVV10 force constants by finite differences in our DFT code, 4 runs (126 to 132 atoms): 1,076 to 3,890 s each on 16 vCPUs (AMD EPYC, Intel Xeon).", "r²SCAN+rVV10 force constants by finite differences in our DFT code (6 atoms): 66 s on 8 vCPUs (AMD EPYC)."]}